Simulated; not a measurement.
{"formula": "YGaTeO6", "space_group": "P-31c", "property": "band gap", "method": {"name": "HSE06, without phonons or spin–orbit coupling, but for the values that name the coupling", "program": "dft"}, "notes": ["HSE06's band edges were sought on its k-mesh, at points where the ground state's bands lie at or near their edges, and where its own levels pointed to a narrower gap. So a place that symmetry doesn't fix is usually taken from those bands, and is only rough.", "The change that spin–orbit coupling makes to the gap is from HSE06 made self-consistent with it.", "Coordinates of k are in the reciprocal axes of the conventional cell."], "structure": {"cell": {"a": 5.101, "c": 9.781}, "sites": [["Y", "2b", 0, 0, 0], ["Ga", "2c", "1/3", "2/3", 0.25], ["Te", "2d", "2/3", "1/3", 0.25], ["O", "12i", 0.0085, 0.3665, 0.6402]], "relaxed_in": "r²SCAN", "starting_structure": "a calculated one from the Alexandria database"}, "values": {"band_gap_eV": 5.32, "gap_type": "indirect", "valence_top_at": "near k = (0.22, 0.18, 0.16)", "conduction_bottom_at": "Γ", "least_direct_gap_eV": 5.39, "least_direct_gap_at": "Γ", "band_gap_with_spin_orbit_eV": 5.33, "least_direct_gap_with_spin_orbit_eV": 5.38}, "ground_state": {"method": "r²SCAN", "program": "dft", "energy_above_hull_meV_per_atom": 0, "band_gap_eV": 4.17, "band_gap_with_spin_orbit_eV": 4.18, "magnetic_order": "none"}, "notes_on_the_results": {"on_the_method": {"known_error": "In our tests on crystals other than halides to which it gave 4 to 6 eV, HSE06 missed 14 measured band gaps by 0.4 eV on average, nearly always too narrow, and 28 edges of absorption by as much, either way."}}, "run_times": {"this_property": ["HSE06 single point with band energies, 2 runs (18 atoms, 32 k-points): 20 s (bands at 2 k-points) and 20 s (bands at 1 k-point) on 16 vCPUs (AMD EPYC).", "HSE06+SOC single point with band energies (18 atoms, 32 k-points, bands at 1 k-point): 90 s on 32 vCPUs (AMD EPYC).", "Together these used 59 vCPU-minutes."]}}